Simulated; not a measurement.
{"property": "core-level binding energies and their shifts (XPS)", "surface": "Ru(0001), with a full layer of H in fcc hollows", "species": "benzaldehyde (benzaldehyde), adsorbed whole. No atom of it is within bonding distance of the surface, and it has no ordinary hydrogen bond.", "structure_from": "r²SCAN+rVV10 in our DFT code relaxed it, after a search with a learned potential. It's the lowest structure found in which the adsorbate stays whole, and its reactions, which may lead lower, weren't searched for. In that functional it lies at -0.71 eV from the clean slab and the free adsorbate.", "series": ["Core levels after adsorption of aldehydes and ketones on Ru(0001), with a full layer of H in fcc hollows, changing the groups on the carbonyl", "Core levels after adsorption of substituted benzenes on Ru(0001), with a full layer of H in fcc hollows, changing the substituent", "Core levels after adsorption of benzaldehyde on Ru(0001), changing how the surface is ended"], "slab": "The slab was cut from the bulk crystal, with 4 atomic layers. The lowest 2 are held at the bulk's places. Here its cell has 64 Ru, 22 H, O and 7 C in all, on 1.01 nm², which makes 0.99 of the added species per nm².", "definition": "A binding energy is the energy that takes one electron out of that atom's core shell, with the other electrons relaxed and the nuclei held, as in the main line of an X-ray photoelectron spectrum (XPS). It counts from the Fermi level. For a shift from a gas, the clean face's work function is added. A shift is this line less the other, so that a positive one is a higher binding energy. Its initial-state part is the change in the depth of the shell's Kohn–Sham level without a hole, and its final-state part is the rest, which is negative where the hole is better screened. Satellites, multiplets and vibrations are left out.", "method": "Plane-wave PAW DFT in VASP 6.6.1, in r²SCAN, RPBE and PBEsol, all on that one structure, with a cutoff of 450 eV, real-space projectors, Gaussian smearing of 0.15 eV, a shifted 3×3 mesh, and the Coulomb kernel cut off across the vacuum. The PAW files are Ru, H, O and C. Each energy is the difference of two self-consistent total energies, with and without the hole (ΔSCF). The hole is spherical and has no spin, and the rest of the core is frozen. The runs have no spin. The electron goes to the Fermi level. Our own classical correction, for a charge and its mirror image with the calculated dipole, takes out the repulsion of the hole's periodic images. Charges are Bader's, from critic2, and count the hole's own. They're only a rough guide to a shift, since a hole makes its atom's basin swell, and the border between two atoms of one element moves easily. So a species' gain of Bader electrons overstates what the hole draws from the slab, most of all where its atom is bonded to the surface. A bond here is a distance within about 0.4 Å of the sum of two covalent radii.", "scale": "The calculation gives only differences, so each functional is made to match one measured line of each element, which no shift depends on: O 1s at 539.9 eV in H2O gas (as given by Ozaki et al., 2016); C 1s at 290.84 eV in CH4 gas (as given by Wang and Chong, 2025); Ru 3d5/2 at 280 eV from the Fermi level in ruthenium (as given by the X-Ray Data Booklet).", "known_errors": "Our lab check was on faces of metals, clean and with atoms or small molecules. r²SCAN missed 19 measured shifts of the substrate's own top atoms by 0.07 eV on average, or 20% of their mean size (RPBE by 0.06 eV and PBEsol by 0.06 eV), and by 0.1 at most, and had the right sign in 15 of the 15 of 0.2 eV or more. It missed 34 binding energies by 0.20 eV on average, or 0.05% (RPBE by 0.26 eV and PBEsol by 0.27 eV), and by 0.7 at most. In a change of those from one species or surface to another it missed by 0.29 eV, or 23% of the changes' mean size. That met our own marks. It had no case like this one, with such a species on this sort of substrate, so these values' errors may be larger. On the molecules by which we chose the PAW files, r²SCAN's shifts differed on average from those of all-electron PySCF, whose whole core relaxes, by 0.03 eV for O (2%; 8 molecules; 0.05 eV in the final-state part alone), 0.05 eV for C (1%; 10 molecules; 0.03 eV in the final-state part alone) and 0.34 eV for Ru (5%; 3 molecules; 0.07 eV in the final-state part alone). In tests on Al, Cu or Ru, a line moved by 0.02 eV on average and 0.07 at most with the holes twice as far apart, at the same coverage (6 holes, in PBEsol); by 0.01 eV on average and 0.02 at most with a finer k-mesh (6 holes, in PBEsol); by 0.04 eV on average and 0.14 at most with a cutoff of 600 eV and exact projectors (6 holes, in r²SCAN). At the top of a tall species the holes' distance moved one by 0.11 eV. No thicker slab of a metal was tested. No shift of a surface species from a free molecule was checked against measurements, and such a one also has the error of the face's vacuum level. The lines are for this coverage, and include the field of the species in the other cells. In three PBEsol tests outside metals, a quarter of the coverage moved a line by 0.14 to 0.37 eV, or 14 to 27% of the species' change to the vacuum level. A line also depends on its structure: bonds 0.02 Å shorter moved one molecule's Hf 4f by 0.22 eV.", "substrate": {"about": "Its own lines are of a hole in a supercell of 96 atoms of the bulk crystal, at the slab's calculated lattice. The scales' crystals have lattices of their own, so even a pure metal's line can differ a little from the one that sets its scale.", "binding_energy_eV": {"Ru 3d5/2": {"r²SCAN": 279.99, "RPBE": 280.0, "PBEsol": 279.99}}, "clean_face's_work_function_eV": {"r²SCAN": 5.0, "RPBE": 4.84, "PBEsol": 5.03}, "work_function_with_the_species_in_r²SCAN_eV": 4.81}, "lines": [{"line": "O 1s", "atom": "O1", "which_is": "O in benzaldehyde (which has no bond to the surface), bonded to C", "atoms_like_it_with_itself": 1, "bond_lengths_ang": {"C": [1.21]}, "height_over_the_clean_face's_outermost_heavy_atom_ang": 3.6, "doubt": "The hole draws much of an electron from the slab, although its species has no bond to the surface. That state may be weak in a spectrum, whose main line would then lie higher.", "binding_energy_eV": {"r²SCAN": 530.59, "RPBE": 530.54, "PBEsol": 530.61}, "shifts": [{"from": "free benzaldehyde's O bonded to C", "eV": {"r²SCAN": -1.8, "RPBE": -1.93, "PBEsol": -1.86}, "initial-state_part_in_r²SCAN_eV": 0.35, "final-state_part_in_r²SCAN_eV": -2.15}], "in_r²SCAN": {"bader_charge_without_and_with_the_hole_e": [-1.15, -0.72], "species'_gain_of_bader_electrons_with_the_hole": 0.74, "correction_for_the_hole's_images_already_included_eV": -0.02}}, {"line": "C 1s", "atom": "C2", "which_is": "C in benzaldehyde (which has no bond to the surface), bonded to H, O and C", "atoms_like_it_with_itself": 1, "bond_lengths_ang": {"H": [1.11], "O": [1.21], "C": [1.47]}, "height_over_the_clean_face's_outermost_heavy_atom_ang": 3.6, "doubt": "The hole draws much of an electron from the slab, although its species has no bond to the surface. That state may be weak in a spectrum, whose main line would then lie higher.", "binding_energy_eV": {"r²SCAN": 285.71, "RPBE": 285.55, "PBEsol": 285.63}, "shifts": [{"from": "free benzaldehyde's C bonded to H, O and C", "eV": {"r²SCAN": -2.32, "RPBE": -2.4, "PBEsol": -2.32}, "initial-state_part_in_r²SCAN_eV": 0.35, "final-state_part_in_r²SCAN_eV": -2.67}], "in_r²SCAN": {"bader_charge_without_and_with_the_hole_e": [1.0, -0.19], "species'_gain_of_bader_electrons_with_the_hole": 0.86, "correction_for_the_hole's_images_already_included_eV": -0.01}}, {"line": "C 1s", "atom": "C3", "which_is": "C in benzaldehyde (which has no bond to the surface), bonded to H and 2 C", "atoms_like_it_with_itself": 5, "bond_lengths_ang": {"H": [1.08], "C": [1.38, 1.4]}, "height_over_the_clean_face's_outermost_heavy_atom_ang": 3.7, "doubt": "The hole draws much of an electron from the slab, although its species has no bond to the surface. That state may be weak in a spectrum, whose main line would then lie higher.", "binding_energy_eV": {"r²SCAN": 284.06, "RPBE": 284.0, "PBEsol": 284.06}, "shifts": [{"from": "free benzaldehyde's C bonded to H and 2 C (the one at 290.63 eV in r²SCAN, 1.38 and 1.40 Å from its heavy neighbours)", "eV": {"r²SCAN": -1.58, "RPBE": -1.68, "PBEsol": -1.63}, "initial-state_part_in_r²SCAN_eV": 0.32, "final-state_part_in_r²SCAN_eV": -1.9}], "in_r²SCAN": {"bader_charge_without_and_with_the_hole_e": [0.01, -1.26], "species'_gain_of_bader_electrons_with_the_hole": 0.66, "range_of_the_like_atoms'_initial-state_shifts_from_this_one_eV": [-0.04, 0.12], "correction_for_the_hole's_images_already_included_eV": -0.05}}, {"line": "C 1s", "atom": "C4", "which_is": "C in benzaldehyde (which has no bond to the surface), bonded to 3 C", "atoms_like_it_with_itself": 1, "bond_lengths_ang": {"C": [1.4, 1.4, 1.47]}, "height_over_the_clean_face's_outermost_heavy_atom_ang": 3.7, "doubt": "The hole draws much of an electron from the slab, although its species has no bond to the surface. That state may be weak in a spectrum, whose main line would then lie higher.", "binding_energy_eV": {"r²SCAN": 284.28, "RPBE": 284.22, "PBEsol": 284.31}, "shifts": [{"from": "free benzaldehyde's C bonded to 3 C", "eV": {"r²SCAN": -1.49, "RPBE": -1.6, "PBEsol": -1.55}, "initial-state_part_in_r²SCAN_eV": 0.31, "final-state_part_in_r²SCAN_eV": -1.8}], "in_r²SCAN": {"bader_charge_without_and_with_the_hole_e": [-0.07, -1.25], "species'_gain_of_bader_electrons_with_the_hole": 0.64, "correction_for_the_hole's_images_already_included_eV": -0.06}}], "agreement_of_the_functionals": {"shifts_whose_sign_they_agree_on": 4, "shifts_whose_sign_they_disagree_on": 0, "their_mean_span": "0.11 eV, or 6% of the shifts' mean size"}, "structure": {"about": "In Å, with z along the outward normal. The atoms with lines are numbered, and the rest of the species and the slab's nearest atoms follow.", "cell_ang": [[10.788, 0.0, 0.0], [-5.394, 9.343, 0.0], [0.0, 0.0, 21.0]], "atoms": ["O1 0.00 0.00 0.00", "C2 -1.12 0.45 0.08", "C3 -2.28 -1.76 0.16", "C4 -2.35 -0.36 0.16", "C -3.45 -2.50 0.20", "C -4.68 -1.86 0.24", "C -4.76 -0.47 0.25", "C -3.59 0.28 0.21", "H -1.30 1.55 0.08", "H -1.30 -2.23 0.11", "H -3.40 -3.59 0.19", "H -5.59 -2.45 0.26", "H -5.72 0.02 0.27", "H -3.63 1.36 0.19", "H -2.30 1.35 -2.54", "H -0.96 -1.00 -2.55", "H 0.39 1.36 -2.54", "H -2.29 -3.33 -2.55", "H 0.39 6.01 -2.54", "H -3.65 -0.99 -2.55", "H -0.96 8.35 -2.54", "H -5.00 1.36 -2.54", "H -3.64 8.35 -2.54", "H 0.39 -3.32 -2.53", "H -0.95 3.68 -2.54", "H -3.65 -5.65 -2.54", "H -3.65 3.68 -2.54"]}, "run_times": ["the ground state of a slab in VASP, in PBEsol and then RPBE and then r²SCAN (94 atoms): 1,636 s on 16 vCPUs (AMD EPYC).", "a core hole of a slab in VASP, in PBEsol and then RPBE and then r²SCAN, 4 runs (94 atoms): 1,200 to 3,396 s each on 16 vCPUs (AMD EPYC, Intel Xeon)."]}